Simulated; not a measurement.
{"formula": "Cs2RbF3", "space_group": "I4/mmm", "property": "refractive index and optical absorption", "method": {"name": "r²SCAN by independent particles, moved to HSE06's gap, without excitons, local fields, phonons or spin–orbit coupling", "program": "dft", "known_error": "In our tests on 54 crystals with direct gaps over 1.2 eV, it missed the refractive index measured below the gap by 3% on average, while Abbe numbers were about a quarter too high, and absorption near the edge was often only half the measured."}, "notes": ["The onsets rest on HSE06's gap, which is too narrow in such halides, and leave out excitons, which lower a real edge and so take back part of that error. In our tests on five, that gap lay from 1.5 eV under the measured edge of absorption to 0.3 above it.", "The remaining notes are on the crystal's structure and ground state.", "The gap of a halide in r²SCAN is typically 25 to 35% too narrow, by our tests."], "structure": {"cell": {"a": 4.175, "c": 17.682}, "sites": [["Cs", "4e", 0, 0, 0.3346], ["Rb", "2a", 0, 0, 0], ["F", "2b", 0, 0, 0.5], ["F", "4e", 0, 0, 0.1591]], "relaxed_in": "r²SCAN", "starting_structure": "a calculated one, made by putting other elements into a structure from the Materials Project or the Crystallography Open Database and relaxing it with the learned potential PET-OMat"}, "values": {"refractive_index_at_long_wavelengths": 1.49, "electronic_permittivity": 2.23, "refractive_index_at_589_nm": 1.5, "birefringence_at_long_wavelengths": 0.0, "birefringence_at_589_nm": 0.0, "abbe_number": 79, "onset_of_direct_absorption_at_1_per_μm_eV": 7.61, "onset_above_band_gap_eV": 0.4, "onset_of_direct_absorption_at_10_per_μm_eV": 8.39, "direct_absorption_at_589_nm_per_μm": 0, "efficiency_of_an_ideal_solar_cell_0.5_μm_thick_by_direct_absorption_percent": 0.0}, "ground_state": {"method": "r²SCAN", "program": "dft", "energy_above_hull_meV_per_atom": 10, "magnetic_order": "none"}, "notes_on_the_results": {"notes": ["Every transition is moved up by 1.19 eV, which makes the least direct gap 7.48 eV, as in HSE06. The band gap in HSE06 is 7.22 eV, and without phonons nothing is absorbed between the two.", "The transition across r²SCAN's least direct gap, at Γ, is forbidden or nearly so: its Kane energy 2|p|²/m is under 0.01 eV. The first transition at that point whose mean Kane energy is 1 eV or more lies 0.07 eV higher.", "The polarisations' onsets lie close together: their spread, from where one reaches 1 per μm to where all do, is 0.07 eV.", "Up to 14 eV, the mean ε₂, smoothed by 0.1 eV, has peaks of 1.7 at 10.3 eV and 1.6 at 11.5 eV."]}, "run_times": {"this_property": ["HSE06 single point with band energies (6 atoms, 75 k-points, bands at 4 k-points): 10 s on 16 vCPUs (Intel Xeon).", "r²SCAN single point with independent-particle optics (6 atoms, 100 k-points, 50-point k-mesh for the optics, 55 bands, k·p interpolation between the k-points): 38 s on 4 vCPUs (Intel Xeon).", "r²SCAN single point with independent-particle optics (6 atoms, 100 k-points, 1 k-point for the optics, 19 empty bands): 9 s on 4 vCPUs (Intel Xeon).", "Together these used 5.8 vCPU-minutes."]}}